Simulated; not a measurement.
{"formula": "CaBr2", "space_group": "P4_2/mnm", "property": "electronic permittivity and Born charges", "method": {"name": "HSE06 perturbation theory, with the ions held, on the structure from r²SCAN+rVV10", "program": "dft", "known_error": "In our tests of HSE06 on 19 crystals without moments, the electronic permittivity was typically 2% from the measured one, and at worst 35% too low."}, "notes": ["The indices and the reflectance, at normal incidence, hold well below the gap and above the vibrations, and the polarisability is by Clausius and Mossotti's relation. A single permittivity is a mean over directions, and the single index and the reflectance follow from the mean electronic permittivity. The principal indices are listed lowest first, and the birefringence is their spread.", "Tensors have x along a and y in the plane of a and b, and a Born tensor is that of the atom at its site's listed position, with a row for each direction of the field.", "The remaining notes are on the crystal's structure and ground state.", "A measured crystal that otherwise matches it is reported with a distortion to a lower symmetry, which the calculated one lacks.", "A real form can lie above another if it is made at high pressure or temperature. DFT can also misrank two forms, as r²SCAN puts rutile above anatase, and hcp Co above bcc.", "The gap of a halide in r²SCAN+rVV10 is typically 25 to 35% too narrow, by our tests."], "caution": "Some of these results are doubtful; see the notes after them.", "structure": {"cell": {"a": 6.761, "c": 4.334}, "sites": [["Ca", "2a", 0, 0, 0], ["Br", "4f", 0.3013, 0.3013, 0]], "relaxed_in": "r²SCAN+rVV10", "starting_structure": "a calculated one from the Materials Project"}, "values": {"electronic_permittivity": 2.95, "refractive_index": 1.72, "principal_refractive_indices": [1.709, 1.709, 1.731], "birefringence": 0.021, "reflectance_below_the_gap": 0.07, "electronic_polarisability_Å3_per_formula_unit": 9.3, "electronic_permittivity_tensor": [[2.92, 0, 0], [0, 2.92, 0], [0, 0, 3.0]], "born_charges_e": [{"site": "Ca", "mean": 2.38, "tensor": [[2.31, 0.2, 0], [0.2, 2.31, 0], [0, 0, 2.52]]}, {"site": "Br", "mean": -1.19, "tensor": [[-1.15, -0.57, 0], [-0.57, -1.15, 0], [0, 0, -1.26]]}]}, "ground_state": {"method": "r²SCAN+rVV10", "program": "dft", "energy_above_hull_meV_per_atom": 12, "magnetic_order": "none"}, "notes_on_the_results": {"notes": ["The structure's stability wasn't tested in HSE06. In r²SCAN+rVV10 a vibration at Γ is imaginary, at 21i cm⁻¹.", "The remaining notes are on the crystal's structure and ground state.", "The crystal lies 12 meV per atom above another structure of this formula, one from Alexandria in space group R-3m.", "Another structure of this formula, a measured one (COD 4031227) in space group Pnnm, lies 6 meV per atom below the crystal."]}, "run_times": {"this_property": ["HSE06 single point (6 atoms, 16 k-points): 4 s on 16 vCPUs (Intel Xeon).", "HSE06 DFPT permittivity and Born charges with their ground state (6 atoms, 16 k-points, further k-points of its own for the field's response): 18 s on 16 vCPUs (Intel Xeon).", "Together these used 5.9 vCPU-minutes."]}}